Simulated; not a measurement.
{"formula": "La5Mg4Ga4", "space_group": "I4/m", "property": "plasma frequency and Fermi velocity", "method": {"name": "r²SCAN", "program": "The DFT code and BoltzTraP2 26.3.1", "known_error": "In our tests on 28 metals, its plasma frequencies missed the measured ones by 13% in the median and were mostly too high, most of all in the magnets Fe and FeSn, at 1.7 and 2.6 times the measured."}, "notes": ["BoltzTraP2 interpolated the bands from 644 irreducible k-points. The sums over the Fermi surface are at 300 K, without spin–orbit coupling. The plasma frequency is Drude's, unscreened. All electrons are taken to have one mean free path λ, which isn't calculated. Correlations that make electrons heavier are left out.", "These are the figures of the magnetic order that is given, and can change much with that order."], "caution": "The crystal's structure or ground state is in some doubt; see the notes after the results.", "values": {"plasma_frequency_eV": 2.27, "rms_fermi_velocity_1e5_m_per_s": 2.93, "resistivity_times_mean_free_path_1e-16_ohm_m2": 30.8, "lowest_plasma_frequency_eV": 2.1, "highest_plasma_frequency_eV": 2.57, "resistivity_times_mean_free_path_along_best_axis_1e-16_ohm_m2": 24.4, "resistivity_times_mean_free_path_along_worst_axis_1e-16_ohm_m2": 35.4, "spin_polarisation_of_current_percent": 1}, "structure": {"cell": {"a": 12.301, "c": 4.581}, "sites": [["La", "2a", 0, 0, 0], ["La", "8h", 0.2951, 0.3668, 0], ["Mg", "8h", 0.1042, 0.578, 0], ["Ga", "8h", 0.0551, 0.2584, 0]], "relaxed_in": "r²SCAN", "starting_structure": "a calculated one from the Alexandria database"}, "ground_state": {"method": "r²SCAN", "program": "dft", "energy_above_hull_meV_per_atom": 49, "magnetic_order": "ferromagnetic"}, "notes_on_the_results": {"notes": ["The plasma frequency is 2.10 eV in the ab plane and 2.57 along c, with a root mean square of 2.27.", "The resistivity times λ is 35.4 × 10⁻¹⁶ Ω m² in the ab plane and 24.4 along c, with a harmonic mean of 30.8.", "The mean plasma frequency is 1.62 eV for the majority spin and 1.59 eV for the minority spin, which add in squares. In these sums the two spins have 0.41 and 0.21 states per eV and atom, with root-mean-square velocities of 2.56 and 3.55 × 10⁵ m/s. With one relaxation time, the current's spin polarisation is 1%, in favour of the majority spin.", "The remaining notes are on the crystal's structure and ground state.", "DFT often gives a metal weak moments that the real one lacks, so this one's may not be real."]}, "run_times": {"this_property": ["r²SCAN single point with band energies, 7 runs (13 atoms, 320 k-points, spin-polarised): from 36 s (bands at 50 k-points) to 80 s (bands at 320 k-points) on 16 vCPUs (AMD EPYC), summing to 7.4 min.", "BoltzTraP2, band interpolation and Boltzmann transport, 4 runs (13 atoms): from 5 s (19 bands, 50 irreducible k-points) to 7 s (20 bands, 644 irreducible k-points) on 4 vCPUs (Intel Xeon), summing to 23 s.", "Together these used 2.0 vCPU-hours."]}}